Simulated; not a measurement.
{"formula": "ZrCrAl4", "space_group": "Pmma", "property": "plasma frequency and Fermi velocity", "method": {"name": "r²SCAN", "program": "The DFT code and BoltzTraP2 26.3.1", "known_error": "In our tests on 28 metals, its plasma frequencies missed the measured ones by 13% in the median and were mostly too high, most of all in the magnets Fe and FeSn, at 1.7 and 2.6 times the measured."}, "notes": ["BoltzTraP2 interpolated the bands from 1638 irreducible k-points. The sums over the Fermi surface are at 300 K, without spin–orbit coupling. The plasma frequency is Drude's, unscreened. All electrons are taken to have one mean free path λ, which isn't calculated. Correlations that make electrons heavier are left out.", "These are the figures of the magnetic order that is given, and can change much with that order.", "The remaining notes are on the crystal's structure and ground state.", "r²SCAN puts the magnetic metals Cr, Fe and Co too low in energy beside many of their compounds, so one that has been made can seem unstable, most of all where that element is among its competing phases.", "r²SCAN can give a metal moments that are too large, or that the real one lacks, and can choose the wrong order."], "structure": {"cell": {"a": 7.658, "b": 3.987, "c": 6.606}, "sites": [["Zr", "2e", 0.25, 0, 0.3681], ["Cr", "2e", 0.25, 0, 0.7845], ["Al", "2a", 0, 0, 0], ["Al", "2f", 0.25, 0.5, 0.0433], ["Al", "4j", 0.0586, 0.5, 0.6842]], "relaxed_in": "r²SCAN", "starting_structure": "a guess, made by putting other elements into a known structure and scaling its cell"}, "values": {"plasma_frequency_eV": 2.25, "rms_fermi_velocity_1e5_m_per_s": 2.88, "resistivity_times_mean_free_path_1e-16_ohm_m2": 31.6, "lowest_plasma_frequency_eV": 1.58, "highest_plasma_frequency_eV": 2.58, "resistivity_times_mean_free_path_along_best_axis_1e-16_ohm_m2": 25.1, "resistivity_times_mean_free_path_along_worst_axis_1e-16_ohm_m2": 56.7}, "ground_state": {"method": "r²SCAN", "program": "dft", "energy_above_hull_meV_per_atom": 245, "magnetic_order": "antiferromagnetic"}, "notes_on_the_results": {"notes": ["The plasma frequency is 2.58 eV along b, 2.45 along a and 1.58 along c, with a root mean square of 2.25. On their own k-mesh, these sums have 0.39 states per eV and atom at the Fermi level.", "The resistivity times λ is 25.1 × 10⁻¹⁶ Ω m² along b, 26.8 along a and 56.7 along c, with a harmonic mean of 31.6."]}, "run_times": {"this_property": ["r²SCAN single point with band energies, 12 runs (24 atoms, 240 k-points, spin-polarised): from 26 s (bands at 42 k-points) to 97 s (bands at 546 k-points) on 16 vCPUs (AMD EPYC), summing to 12 min.", "BoltzTraP2, band interpolation and Boltzmann transport, 5 runs (24 atoms): from 3 s (18 bands, 42 irreducible k-points) to 17 s (20 bands, 1,638 irreducible k-points) on 4 vCPUs (Intel Xeon), summing to 32 s.", "Together these used 3.3 vCPU-hours."]}}